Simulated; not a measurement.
{"formula": "RbCaCdF6", "space_group": "Imma", "property": "electric field gradients and quadrupole couplings", "method": {"name": "r²SCAN", "program": "dft", "known_error": "In our tests on 74 crystals, none a known magnet or with a U, 83 quadrupole couplings lay typically 10% from the measured ones, but small ones can be far off, and in four salts with nearly degenerate d orbitals Fe's Mössbauer splittings were mostly 1.6 to 3 times too large."}, "notes": ["The gradients are for atoms at rest. Vzz is the tensor's principal value of largest size. A coupling is the size of eQVzz/h, for the isotope's tabulated quadrupole moment Q (Stone, IAEA, INDC(NDS)-0833, 2021). A site's number counts its element's sites in the structure's order.", "The gradients are those of the magnetic state, whose order, uneven filling of the orbitals or slight distortion can give a site a gradient or an asymmetry that the structure's symmetry forbids. Where it makes a site's atoms differ, the largest is given. An NQR line leaves out the hyperfine field of that order, which would split it.", "The remaining notes are on the crystal's structure and ground state.", "r²SCAN can choose the wrong magnetic order, or give one to a crystal that really has none."], "caution": "The crystal's structure or ground state is in some doubt; see the notes after the results.", "structure": {"cell": {"a": 7.439, "b": 7.8, "c": 10.462}, "sites": [["Rb", "4e", 0, 0.25, 0.6452], ["Ca", "4c", 0.25, 0.25, 0.25], ["Cd", "4a", 0, 0, 0], ["F", "4e", 0, 0.25, 0.1034], ["F", "4e", 0, 0.25, 0.3681], ["F", "16j", 0.1945, 0.0308, 0.861]], "relaxed_in": "r²SCAN", "starting_structure": "a calculated one from the Alexandria database"}, "values": {"sites": {"Rb": {"Vzz_1e21_V_per_m2": -2.64, "asymmetry": 0.22, "Vzz_axis": "along a", "isotope": "87Rb", "quadrupole_coupling_size_MHz": 8.54, "highest_NQR_line_MHz": 4.3}, "Ca": {"Vzz_1e21_V_per_m2": -4.57, "asymmetry": 0.1, "isotope": "43Ca", "quadrupole_coupling_size_MHz": 4.5, "highest_NQR_line_MHz": 0.964}, "Cd": {"Vzz_1e21_V_per_m2": -7.13, "asymmetry": 0.5}, "F1": {"Vzz_1e21_V_per_m2": -1.73, "asymmetry": 0.15}, "F2": {"Vzz_1e21_V_per_m2": 1.07, "asymmetry": 0.2}, "F3": {"Vzz_1e21_V_per_m2": 15.4, "asymmetry": 0.14}}}, "ground_state": {"method": "r²SCAN", "program": "dft", "energy_above_hull_meV_per_atom": 85, "magnetic_order": "antiferromagnetic"}, "notes_on_the_results": {"notes": ["The remaining notes are on the crystal's structure and ground state.", "Where a spin is spread over several atoms, as here, the gap in r²SCAN was typically about half of HSE06's in our tests."]}, "run_times": {"this_property": ["r²SCAN single point with electric field gradients (18 atoms, 5×5×5 k-mesh, spin-polarised): 40 s on 16 vCPUs (Intel Xeon)."]}}